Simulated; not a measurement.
{"formula": "Cr2AsTe6", "space_group": "P-31m", "property": "magnetic moments under pressure", "method": {"name": "r²SCAN+rVV10, from cells of slightly less and more volume with the shape and atoms relaxed, at 0 K", "program": "dft", "known_error": "In our tests of r²SCAN on three strongly magnetic metals, the net moment's fall with pressure was within 12% of the measured one in two of them, but three times too small in YFe₂, and in 29 crystals whose d ln m/d ln V was 1 or more, another meta-GGA found no magnetic order in half, and typically differed by a factor of two in the rest."}, "notes": ["Its molecules, chains or layers are only weakly bound to one another, so the modulus, and any slope per GPa, is rough.", "The values leave out spin–orbit coupling.", "The remaining notes are on the crystal's structure and ground state.", "r²SCAN+rVV10 can give a metal moments that are too large, or that the real one lacks, and can choose the wrong order."], "values": {"log_moment_slope_with_log_volume": 0.78, "hydrostatic_bulk_modulus_GPa": 48.3}, "structure": {"cell": {"a": 7.015, "c": 5.568}, "sites": [["Cr", "2c", "1/3", "2/3", 0], ["As", "1a", 0, 0, 0], ["Te", "6k", 0.3522, 0, 0.2651]], "relaxed_in": "r²SCAN+rVV10", "starting_structure": "a calculated one from the Alexandria database"}, "ground_state": {"method": "r²SCAN+rVV10", "program": "dft", "energy_above_hull_meV_per_atom": 32, "magnetic_order": "antiferromagnetic"}, "notes_on_the_results": {"notes": ["With 2% less and more volume (steps of 0.02 in ln V), and the shape and atoms relaxed, in the same magnetic order, the pressure changes by +1.03 and −0.90 GPa, which is a bulk modulus of 48.3 GPa. Each 1% of volume changes a by 0.26% and c by 0.48%.", "The integral of the spin density's size, which is 0.96 μB per atom, changes by −1.56% when squeezed and by +1.56% when stretched, so d ln m/d ln V is 0.78."]}, "run_times": {"this_property": ["r²SCAN+rVV10 relaxation in a fixed cell, 7 runs (18 atoms, 245 k-points, spin-polarised): from 16 s to 42 s (both of those: 1 step) on 16 vCPUs, summing to 3.5 min."]}}